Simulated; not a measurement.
{"formula": "La4Os6O19", "space_group": "I23", "property": "magnetic ground state among collinear orders", "method": {"name": "r²SCAN", "program": "dft", "known_error": "On oxides and halides that come out as metals without a U in our tests, it told rightly whether a magnet has a net moment or is an antiferromagnet in 25 of 44, and gave moments to 32 of 38 that have no magnetic order. Its competing phases and elements may have used any of our builds. Put on one zero, their energies agreed within 0.13 meV per atom in nine of ten, but about one magnetic run in fifty ended in another state."}, "notes": ["The moments are spins alone, and a site's is that within a sphere whose radius is about 0.4 of its atom's shortest bond. That holds only a third to three quarters of a 4d or 5d ion's spin.", "A label such as O2 counts that element's sites, in the structure's order.", "The values with spin–orbit coupling rest on a further run, with no atom moved and the spins started along c. All the others leave it out.", "Without a U, r²SCAN can turn an insulating oxide or halide with moments into a metal.", "The magnetic orders were compared without spin–orbit coupling, which is strong on Os, and can change which is lowest.", "r²SCAN can give a metal moments that are too large, or that the real one lacks, and can choose the wrong order."], "caution": "Some of these results are doubtful; see the notes after them.", "values": {"magnetic_order": "ferrimagnetic", "kind_of_order_is_decided_in_this_method": true, "net_moment_μB_per_formula_unit": 2.0, "magnetisation_T": 0.063, "site_moments_μB": {"Os": [0.63, 0.47, -0.58], "O2": [0.04, -0.03], "O3": [0.09, 0.01, -0.04]}, "spin_polarisation_at_fermi_level_percent": -94, "whole_band_gap_of_the_insulating_spin_eV": 0.36, "with_spin_orbit": {"sizes_of_spin_moments_μB": {"Os": {"from": 0.42, "to": 0.6}}, "net_spin_moment_μB_per_formula_unit": 1.9}, "without_it_on_the_same_k_points": {"sizes_of_spin_moments_μB": {"Os": {"from": 0.47, "to": 0.63}}, "net_spin_moment_μB_per_formula_unit": 2.0}, "list_of_orders": [{"order": "the ground state's order (spins opposed in none of the Os–Os pairs at 2.44 Å, 2/3 at 3.51 Å and none at 6.59 Å)", "energy_meV_per_magnetic_atom": -19.6}, {"order": "spins opposed in none of the Os–Os pairs at 2.44 Å, 1/3 at 3.51 Å and none at 6.59 Å", "energy_meV_per_magnetic_atom": -14.2}, {"order": "spins opposed in 1/3 of the Os–Os pairs at 2.44 Å, 1/3 at 3.51 Å and 1/3 at 6.59 Å", "energy_meV_per_magnetic_atom": -8.5}, {"order": "parallel spins (0.7 μB on Os)", "energy_meV_per_magnetic_atom": 0}, {"order": "spins opposed in all of the Os–Os pairs at 2.44 Å, half at 3.51 Å and 1/3 at 6.59 Å", "energy_meV_per_magnetic_atom": 8.9}]}, "structure": {"cell": {"a": 9.048}, "sites": [["La", "8c", 0.1594, 0.1594, 0.1594], ["Os", "12e", 0.3649, 0.5, 0], ["O", "2a", 0, 0, 0], ["O", "12d", 0.3237, 0, 0], ["O", "24f", 0.0226, 0.3441, 0.7169]], "relaxed_in": "r²SCAN", "starting_structure": "a measured one from the Crystallography Open Database"}, "ground_state": {"method": "r²SCAN", "program": "dft", "energy_above_hull_meV_per_atom": 0}, "notes_on_the_results": {"notes": ["By their coarse meshes of k-points, the list's energies can be several meV off.", "The polarisation is averaged over about 0.1 eV, and is negative since it favours the minority spin.", "Spins are parallel out to 2.44 Å, and opposed in 2/3 of the Os–Os pairs at 3.52 Å.", "This is the lowest state found from 12 collinear starts. The list's distances and energies, per Os, are from rougher runs with fewer k-points, on the structure relaxed from parallel spins. With the two compared states relaxed and with the full k-points, this state lies 29 meV per Os below parallel spins. The list leaves out further states, from +0.8 up.", "In its magnetic order, a distortion shifts atoms by up to 0.01 Å, which is averaged out in the structure that is given.", "It is a half-metal, with its gap in the majority spin. The polarisation's average reaches an edge of that gap, so the polarisation isn't a half-metal's 100% in the other spin, and the crystal may only be near one.", "Spin–orbit coupling takes the ground state's density of states at the Fermi level from 0.03 to 0.09 per eV per atom."]}}